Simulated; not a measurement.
{"formula": "BiB2O4F", "space_group": "P3_2", "property": "point defect", "of": {"defect": "B vacancy", "site": ["B", "3a", 0.017, 0.3965, 0.4506]}, "method": {"name": "HSE06 supercell at one k-point, with the atoms held where r²SCAN left them after a search in PBEsol, and corrected for its size", "program": "VASP 6.6.1, with our DFT code for the band gap and the permittivities, and pydefect 0.10.1 for the correction", "known_error": "This sort of defect wasn't checked systematically, but donors' levels deeper than 0.1 eV were 0.3 eV from measured ones on average, and anion vacancies' 0.5 eV."}, "notes": ["At a charge of −1 or above, the vacancy's holes can bond the anions around it in many ways. So further starting structures brought those anions together, or moved one towards the empty site. The most promising new structures, if any, were also relaxed in r²SCAN, and count where it finds them clearly lower. A still lower one isn't ruled out.", "Each charge's spin was chosen at a k-point that splits degenerate levels, and in PBEsol unless another came close there, so a higher one may be the true one. Only the nearest neighbours are listed, so longer bonds may be left out.", "In such a compound of Bi, HSE06's gap may be too wide as well as too narrow, and the levels' depths err with it.", "The remaining notes are on the crystal's structure and ground state.", "With spin–orbit coupling a gap in r²SCAN is usually too narrow, so it needn't be nearer the real one than the gap without."], "caution": "Some of these results are doubtful; see the notes after them.", "values": {"host_band_gap_eV": 5.95, "stable_charges": [2, 1, -1, -3], "transition_levels": [{"charges": "+2/+1", "above_valence_band_eV": 1.24, "below_conduction_band_eV": 4.71}, {"charges": "+1/-1", "above_valence_band_eV": 1.93, "below_conduction_band_eV": 4.02}, {"charges": "-1/-3", "above_valence_band_eV": 2.2, "below_conduction_band_eV": 3.76}]}, "structure": {"cell": {"a": 6.722, "c": 6.47}, "sites": [["Bi", "3a", 0.0393, 0.4331, 0], ["B", "3a", 0.017, 0.3965, 0.4506], ["B", "3a", 0.0237, 0.9035, 0.0018], ["O", "3a", 0.0375, 0.0946, 0.886], ["O", "3a", 0.149, 0.5914, 0.3149], ["O", "3a", 0.1529, 0.3528, 0.6007], ["O", "3a", 0.3108, 0.1089, 0.6404], ["F", "3a", 0.5763, 0.1445, 0.9025]], "relaxed_in": "r²SCAN", "starting_structure": "a measured one from the Crystallography Open Database"}, "ground_state": {"method": "r²SCAN", "program": "our DFT code", "energy_above_hull_meV_per_atom": 0, "magnetic_order": "none"}, "notes_on_the_results": {"notes": ["Charges from +3 to −3 were calculated, in a supercell of 72 atoms whose images lie 9.3 Å apart. There, at one mean-value k-point, away from Γ, VASP relaxed 58 defect structures with PBEsol, and then, with r²SCAN, the best at each charge that the defect held. A relaxation stops, often at its first step in the second functional, once it is predicted to gain under 4 meV more in the first or 8 meV in the second, and that gain is counted. One that runs out of steps may have up to 50 meV left. The size correction (after Kumagai and Oba) uses a static permittivity of 12.3 to 14.9 by axis. Of two sites it is on the one that is lowest at a charge of −3, by 0.40 eV in PBEsol. Its other charges were started only there, and on another site its levels may differ.", "VASP then ran HSE06 on seven of the defect's structures and on the perfect cell, with the atoms held. Those are the states that were stable in r²SCAN or might become so, and the hybrid hasn't tested any other charge. The valence-band top is the perfect cell's highest level, moved by r²SCAN's step from its k-point to the true top, and the gap of 6.0 eV is HSE06's by our DFT code. These values leave out spin–orbit coupling, which narrows the ground state's gap by 0.91 eV.", "As the Fermi level rises through the gap, the defect's charge goes from +2 to +1, then −1, then −3. (+2/+1) lies 1.24 eV above the valence-band top and 4.71 eV below the conduction-band bottom. (+1/−1) lies 1.93 eV above the valence-band top and 4.02 eV below the conduction-band bottom. It takes more than one electron at once (negative U), and there the charge 0 lies 0.14 eV higher. (−1/−3) lies 2.20 eV above the valence-band top and 3.76 eV below the conduction-band bottom. It takes more than one electron at once (negative U), and there the charge −2 lies 0.15 eV higher.", "Counting from the valence-band top, the study from r²SCAN's energies, in the same gap, has (+3/+2) at 0.03 eV; (+2/+1) at 1.24 eV; (+1/−1) at 1.96 eV; (−1/−2) at 2.08 eV; (−2/−3) at 2.15 eV.", "At a charge of −3, its nearest F (at first 1.44 Å away) moves about 0.6 Å outwards, and its 3 nearest O (at first 1.46 Å away) move by 0.1 to 0.4 Å outwards. At a charge of −1, one Bi atom nearby moves 1.1 Å towards the site, and then has 1 F at 2.16 Å and 5 O at 2.22 to 2.71 Å, and two O have formed a bond of 1.48 Å. At a charge of +1, with two unpaired electrons and 97% of the atoms' spin on two O, its nearest F (at first 1.44 Å away) moves about 0.6 Å outwards, and its 3 nearest O (at first 1.46 Å away) move by up to 0.2 Å outwards and 0.6 Å inwards, and two O have formed a bond of 1.23 Å. At a charge of +2, with one unpaired electron and 88% of the atoms' spin on two O, one O atom nearby moves 1.1 Å towards the site, and then has 2 O at 1.29 to 1.43 Å.", "At a charge of +1, HSE06 leaves a force of 1.6 eV/Å, net of any in the perfect cell, on an atom, so that state might gain up to some tenths of an eV by relaxing.", "The remaining notes are on the crystal's structure and ground state.", "Without spin–orbit coupling, a wide gap in r²SCAN of an oxide of Bi is typically within about 10% of the measured edge of absorption."]}, "run_times": {"this_property": ["Our DFT code, r²SCAN single point (24 atoms, 4×4×4 k-mesh): 18 s on 4 vCPUs (AMD EPYC).", "Our DFT code, HSE06 single point with band energies (24 atoms, 3×3×3 k-mesh, bands at 4 k-points): 93 s on 16 vCPUs (AMD EPYC).", "Our DFT code, r²SCAN single point with band energies (24 atoms, 96 k-points, bands at 4 k-points): 23 s on 4 vCPUs (AMD EPYC).", "Our DFT code, r²SCAN DFPT Γ-point phonons, permittivity and Born charges with their ground state (24 atoms, 4×4×4 k-mesh, further k-points of its own for the field's response): 48 s on 16 vCPUs (AMD EPYC).", "pydefect, finite-size charge corrections, 71 runs: 2 to 3 s each on 4 vCPUs, summing to 2.7 min.", "Its runs, timed or not, include those on the perfect crystal, and the semilocal search for the defect's structures."]}}